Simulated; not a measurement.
{"formula": "ScPd2Bi", "space_group": "Fm-3m", "property": "relaxed structure and formation energy", "method": {"name": "r²SCAN", "program": "dft", "known_error": "On compounds other than oxides and halides in our tests, it missed measured formation enthalpies by 0.06 eV per atom and volumes by 1.6% on average. Its competing phases and elements may have used any of our builds. Put on one zero, their energies agreed within 0.13 meV per atom in nine of ten, but about one magnetic run in fifty ended in another state."}, "notes": ["A learned potential took the relaxation's first steps, and DFT finished it. No distortion of lower symmetry was looked for, except any that an order of spins or orbitals brings, so the crystal may be unstable against one.", "The values with spin–orbit coupling rest on a further run, with no atom moved. All the others leave it out. In our tests on four compounds of Pb, formation energies lay 0.12 eV per atom below measured enthalpies on average without the coupling, and 0.03 below with it.", "The hull is built from a list of measured and predicted phases of these elements, in the same method. Most of those were relaxed by a learned potential and then loosely by DFT, which in a few left the potential's cell as it was.", "In our tests the cohesive energies of 22 transition metals missed by 0.4 eV per atom on average, and a compound carries its elements' errors in proportion.", "Without spin–orbit coupling, which lowers free atoms of Tl, Pb, Bi and Po, the cohesive energy is too high.", "The states at the Fermi level are averaged over about 0.1 eV.", "The formation energy is relative to hcp Sc (ferromagnetic in r²SCAN, unlike the real metal; the moments lower that metal by about 40 meV per Sc atom), fcc Pd (ferromagnetic in r²SCAN, unlike the real metal; the moments lower that metal by about 10 meV per Pd atom) and rhombohedral Bi.", "Our list of phases has no other structure of this formula, so none was compared.", "The relaxed crystal is itself among the listed phases, one from the Materials Project."], "caution": "Some of these results are doubtful; see the notes after them.", "structure": {"cell": {"a": 6.702}, "sites": [["Sc", "4a", 0, 0, 0], ["Pd", "8c", 0.25, 0.25, 0.25], ["Bi", "4b", 0.5, 0.5, 0.5]], "relaxed_in": "r²SCAN", "before_relaxation": {"source": "a calculated one from the Alexandria database", "space_group": "Fm-3m", "cell": {"a": 6.757}, "sites": [["Sc", "4a", 0, 0, 0], ["Pd", "8c", 0.25, 0.25, 0.25], ["Bi", "4b", 0.5, 0.5, 0.5]]}}, "values": {"formation_energy_eV_per_atom": -0.681, "energy_above_hull_meV_per_atom": 113, "cohesive_energy_eV_per_atom": 4.31, "band_gap_eV": 0.0, "states_at_fermi_level_per_eV_per_atom": 0.32, "unenhanced_sommerfeld_coefficient_mJ_per_K2_per_mol_of_atoms": 0.75, "density_g_per_cm3": 10.3, "volume_Å3_per_atom": 18.81, "magnetic_order": "none", "formation_energy_with_spin_orbit_eV_per_atom": -0.633, "band_gap_with_spin_orbit_eV": 0.0, "states_at_fermi_level_with_spin_orbit_per_eV_per_atom": 0.31, "dimensions_of_bonding": 3, "is_polar": false, "nearest_neighbours_Å": {"Pd–Bi": 2.9, "Sc–Pd": 2.9}, "neighbours": {"Sc": "8 Pd at 2.90 Å and 6 Bi at 3.35 Å", "Pd": "4 Sc at 2.90 Å, 4 Bi at 2.90 Å and 6 Pd at 3.35 Å", "Bi": "8 Pd at 2.90 Å and 6 Sc at 3.35 Å"}, "lowest_mixture_of_other_formulas": [{"formula": "ScPdBi", "space_group": "F-43m", "share_of_atoms": 0.5, "formation_energy_eV_per_atom": -0.909, "structure_is_from": "the Materials Project"}, {"formula": "ScPd3", "space_group": "Pm-3m", "share_of_atoms": 0.333, "formation_energy_eV_per_atom": -0.867, "structure_is_from": "the Materials Project"}, {"formula": "PdBi", "space_group": "P6_3/mmc", "share_of_atoms": 0.167, "formation_energy_eV_per_atom": -0.298, "structure_is_from": "the Materials Project"}], "energy_above_that_mixture_meV_per_atom": 113}, "notes_on_the_results": {"notes": ["In a separate calculation of its elastic constants at 0 K, a strain lowered the structure's energy, so it came out mechanically unstable. These values are for it undistorted.", "No lower state came from starting with parallel spins."]}, "run_times": {"relaxation_and_ground_state": ["The learned potential PET-MAD, first guess at the structure, which DFT may not use (4 atoms): 13 s on 4 vCPUs (AMD EPYC).", "r²SCAN single point, 4 runs (4 atoms): from 4 s to 6 s (both of those: 432 k-points, spin-polarised, light settings) on 4 vCPUs (AMD EPYC), summing to 21 s.", "r²SCAN relaxation, 2 runs (4 atoms): 10 s (8×8×8 k-mesh, 5 steps) and 16 s (14×14×14 k-mesh, 4 steps) on 4 vCPUs (AMD EPYC).", "r²SCAN single point with band energies (4 atoms, 9×9×9 k-mesh, bands at 108 k-points): 8 s on 4 vCPUs (AMD EPYC).", "r²SCAN single point with density of states (4 atoms, 12×12×12 k-mesh): 9 s on 4 vCPUs (AMD EPYC).", "r²SCAN+SOC single point with density of states (4 atoms, 12×12×12 k-mesh): 10 s on 16 vCPUs (AMD EPYC).", "Together these used 7.8 vCPU-minutes."]}}